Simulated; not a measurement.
{"formula": "ZnSnSb2", "space_group": "I-42d", "property": "second-order optical susceptibility", "method": {"name": "r²SCAN perturbation theory to third order, for the electrons at low frequency with the ions held, on the structure from r²SCAN+rVV10", "program": "The DFT code, with our own scripts for the figures over directions", "known_error": "The error of these figures isn't known, since our tests against measurement counted no such run."}, "notes": ["The response has local fields but no excitons, and keeps r²SCAN's own gap, which is about 0.3 eV on its k-mesh, though a mesh can miss the band edges.", "A direction in square brackets is a lattice vector's.", "The remaining notes are on the crystal's structure and ground state.", "With spin–orbit coupling a gap in r²SCAN+rVV10 is usually too narrow, so it needn't be nearer the real one than the gap without."], "caution": "Some of these results are doubtful; see the notes after them.", "structure": {"cell": {"a": 6.28, "c": 12.601}, "sites": [["Zn", "4a", 0, 0, 0], ["Sn", "4b", 0, 0, 0.5], ["Sb", "8d", 0.2233, 0.25, 0.125]], "relaxed_in": "r²SCAN+rVV10", "starting_structure": "a calculated one from the Materials Project"}, "values": {"powder_d_pm_per_V": null, "largest_d_with_pump_and_harmonic_polarised_alike_pm_per_V": null}, "ground_state": {"method": "r²SCAN+rVV10", "program": "dft", "energy_above_hull_meV_per_atom": 0, "magnetic_order": "none"}, "notes_on_the_results": {"notes": ["This run failed a check, so its figures are only in these notes, as calculated, and aren't given as values. In r²SCAN+rVV10 the gap is only 0.25 eV, which is too small for us to rely on a response of third order. In r²SCAN+rVV10 the least direct gap is only 0.25 eV, which is too small for us to rely on a response of third order. The program's own bound on the numerical error of its third-order response, in r²SCAN, stayed over a quarter of the largest entry on the meshes that were tried.", "d = χ⁽²⁾/2 in pm/V, with x, y and z along a, b and c: d₁₄ = +651, and symmetry gives the rest.", "Kurtz and Perry's root mean square over orientations, as for a powder, is 550 pm/V. With the pump and its harmonic polarised alike, d reaches 752 pm/V, along [221].", "The electrons' refractive index at low frequency is 4.217 for light polarised across c and 4.141 along it. Miller's ratio, the powder's d over the cube of the mean susceptibility of 16.6, is 0.121 pm/V.", "The k-points, the basis and the real-space grids leave an error of up to about 58% of the largest entry of χ⁽²⁾. That is the program's own bound, whose part from the k-points was 2 to 25 times the true error in our tests.", "Spin–orbit coupling, which this response leaves out, closes the crystal's calculated gap, and if it closes the real one these values don't hold.", "The remaining notes are on the crystal's structure and ground state.", "In r²SCAN+rVV10, a gap as narrow as this crystal's is often half the real one, or less."]}, "run_times": {"this_property": ["r²SCAN DFPT Raman tensors and χ⁽²⁾ with their ground state, 2 runs (8 atoms, 1,200-point k-mesh for the field's response in a reduced basis): 2.4 h (4×4×4 k-mesh) and 2.4 h (5×5×5 k-mesh) on 16 vCPUs (AMD EPYC)."]}}